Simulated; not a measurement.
{"formula": "LaScO3", "space_group": "Pnma", "property": "point defect", "of": {"defect": "Zr on La's site"}, "method": {"name": "DD-RSH-CAM supercell at one k-point, with the atoms held where r²SCAN left them after a search in PBEsol, and corrected for its size", "program": "VASP 6.6.1, with our DFT code for the band gap and the permittivities, and pydefect 0.10.1 for the correction", "known_error": "Seventeen donors' levels were 0.19 eV from measured ones on average, but the six deeper than 0.1 eV were 0.4 off and the worst 1.7."}, "notes": ["Charges from +1 to −1 were calculated, in a supercell of 80 atoms whose images lie 11.4 Å apart. There, at one mean-value k-point, away from Γ, VASP relaxed nine defect structures with PBEsol, and then, with r²SCAN, the best at each charge that the defect held. A relaxation stops, often at its first step in the second functional, once it is predicted to gain under 4 meV more in the first or 8 meV in the second, and that gain is counted. One that runs out of steps may have up to 50 meV left. The size correction (after Kumagai and Oba) uses a static permittivity of 29 to 31 by axis.", "In our tests on nine oxides of Zn, Cd or main-group metals, DD-RSH-CAM's gap was always wider than the measured one, by 0.7 eV on average. So this gap may be too wide, and levels may lie nearer one edge or both than is given.", "The remaining notes are on the crystal's structure and ground state.", "The gap in r²SCAN is typically 20 to 30% too narrow, by our tests."], "caution": "Some of these results are doubtful; see the notes after them.", "values": {"host_band_gap_eV": 7.22, "stable_charges": [1, 0, -1], "transition_levels": [{"charges": "+1/0", "above_valence_band_eV": 5.72, "below_conduction_band_eV": 1.5}, {"charges": "0/-1", "above_valence_band_eV": 6.6, "below_conduction_band_eV": 0.62}]}, "structure": {"cell": {"a": 5.796, "b": 8.097, "c": 5.678}, "sites": [["La", "4c", 0.0438, 0.25, 0.4891], ["Sc", "4a", 0, 0, 0], ["O", "4c", 0.4679, 0.25, 0.598], ["O", "8d", 0.2042, 0.5522, 0.7043]], "relaxed_in": "r²SCAN", "starting_structure": "a measured one from the Crystallography Open Database"}, "ground_state": {"method": "r²SCAN", "program": "our DFT code", "energy_above_hull_meV_per_atom": 0, "magnetic_order": "none"}, "notes_on_the_results": {"notes": ["VASP then ran DD-RSH-CAM on three of the defect's structures and on the perfect cell, with the atoms held. Those are the states that were stable in r²SCAN or might become so, and the hybrid hasn't tested any other charge. The valence-band top is the perfect cell's highest level, moved by r²SCAN's step from its k-point to the true top, and the gap of 7.2 eV is DD-RSH-CAM's by our DFT code. DD-RSH-CAM's share of exact exchange falls from 100% at short range to 22% at long range, which is the inverse of the crystal's electronic permittivity, and is half way between at 0.3 Å.", "As the Fermi level rises through the gap, the defect's charge goes from +1 to 0, then −1. (+1/0) lies 5.72 eV above the valence-band top and 1.50 eV below the conduction-band bottom. (0/−1) lies 6.60 eV above the valence-band top and 0.62 eV below the conduction-band bottom.", "Counting from the valence-band top, the study from r²SCAN's energies, in HSE06's gap of 5.8 eV, has (+1/0) at 5.00 eV; (0/−1) at 5.40 eV. That puts (+1/0) 0.85 eV and (0/−1) 0.45 eV below HSE06's conduction-band bottom.", "At a charge of +1, it has 8 O at 2.10 to 3.07 Å, where La had 8 O at 2.39 to 2.89 Å. At a charge of 0, with one unpaired electron and 88% of the atoms' spin on one Zr, it has 6 O at 2.11 to 2.61 Å, where La had 8 O at 2.39 to 2.89 Å (of which 2 O are now 3.31 to 3.37 Å away), and lies 0.4 Å off the site. At a charge of −1, it has 5 O at 2.10 to 2.61 Å, where La had 8 O at 2.39 to 2.89 Å (of which 3 O are now 2.76 to 3.51 Å away), and lies 0.6 Å off the site.", "Where Zr has a partly filled d or f shell, its levels are less sure, since its structures and spins are r²SCAN's, and a hybrid too can misplace such a shell. Much of the conduction-band bottom lies on La, whose 4f levels r²SCAN misplaces, so the defect's levels are less sure than usual.", "Places off the site weren't searched at a charge of +1, and so small an ion may lie lower at one. Only the nearest neighbours are listed, so longer bonds may be left out."]}, "run_times": {"this_property": ["Our DFT code, r²SCAN DFPT permittivity and Born charges with their ground state (20 atoms, 36 k-points, further k-points of its own for the field's response): 14 s on 16 vCPUs (AMD EPYC).", "Our DFT code, RPA@r²SCAN dielectric matrix at one q-point with its ground state (20 atoms, 2 k-points, 1,112 empty bands, 150 eV screening cutoff): 23 s on 16 vCPUs (AMD EPYC).", "Our DFT code, DD-RSH-CAM single point (20 atoms, 24 k-points): 59 s on 16 vCPUs (AMD EPYC).", "Our DFT code, DD-RSH-CAM's screened stand-in single point with band energies (20 atoms, 24 k-points, bands at 4 k-points): 1.7 min on 16 vCPUs (AMD EPYC).", "Our DFT code, r²SCAN single point (20 atoms, 36 k-points): 10 s on 4 vCPUs (AMD EPYC).", "Our DFT code, HSE06 single point with band energies (20 atoms, 24 k-points, bands at 4 k-points): 71 s on 16 vCPUs (AMD EPYC).", "Our DFT code, r²SCAN single point with band energies (20 atoms, 90 k-points, bands at 4 k-points): 12 s on 4 vCPUs (AMD EPYC).", "Our DFT code, r²SCAN DFPT Γ-point phonons, permittivity and Born charges with their ground state (20 atoms, 36 k-points, further k-points of its own for the field's response): 31 s on 16 vCPUs (AMD EPYC).", "pydefect, finite-size charge corrections, 10 runs: 2 s each on 4 vCPUs, summing to 20 s.", "Its runs, timed or not, include those on the perfect crystal, and the semilocal search for the defect's structures."]}}